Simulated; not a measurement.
{"formula": "ScIrCl6", "space_group": "C2", "property": "electric field gradients and quadrupole couplings", "method": {"name": "r²SCAN+rVV10", "program": "dft", "known_error": "These runs use's own PAW data, which differ from the ground state's."}, "notes": ["The gradients are for atoms at rest. Vzz is the tensor's principal value of largest size. A coupling is the size of eQVzz/h, for the isotope's tabulated quadrupole moment Q (Stone, IAEA, INDC(NDS)-0833, 2021). A site's number counts its element's sites in the structure's order.", "Spin–orbit coupling is left out, which can move the gradients at and beside Ir. In our tests it moved some heavy elements' by next to nothing, and Bi's in Bi₂Se₃ by over half.", "The remaining notes are on the crystal's structure and ground state.", "In our tests on compounds of Rh, Ir, Pd, Pt or Au with oxygen or a halogen, the gap in r²SCAN+rVV10 was typically 30 to 50% narrower than HSE06's, which may itself be too wide.", "With spin–orbit coupling a gap in r²SCAN+rVV10 is usually too narrow, so it needn't be nearer the real one than the gap without."], "values": {"sites": {"Sc": {"Vzz_1e21_V_per_m2": 0.42, "asymmetry": 0.39, "isotope": "45Sc", "quadrupole_coupling_size_MHz": 2.24, "highest_NQR_line_MHz": 0.473}, "Ir": {"Vzz_1e21_V_per_m2": -1.44, "asymmetry": 0.44, "Vzz_axis": "at 31° to its shortest bond (to Cl)", "isotope": "191Ir", "quadrupole_coupling_size_MHz": 28.4, "highest_NQR_line_MHz": 14.7}, "Cl1": {"Vzz_1e21_V_per_m2": 17.7, "asymmetry": 0.54, "isotope": "35Cl", "quadrupole_coupling_size_MHz": 34.9, "highest_NQR_line_MHz": 18.3}, "Cl2": {"Vzz_1e21_V_per_m2": 17.8, "asymmetry": 0.55, "isotope": "35Cl", "quadrupole_coupling_size_MHz": 35.1, "highest_NQR_line_MHz": 18.4}, "Cl3": {"Vzz_1e21_V_per_m2": 17.6, "asymmetry": 0.55, "isotope": "35Cl", "quadrupole_coupling_size_MHz": 34.8, "highest_NQR_line_MHz": 18.3}}}, "structure": {"cell": {"a": 6.063, "b": 10.476, "c": 6.187, "beta": 108.59}, "sites": [["Sc", "2a", 0, 0, 0], ["Ir", "2a", 0, 0.3328, 0], ["Cl", "4c", 0.2311, 0.1746, 0.2396], ["Cl", "4c", 0.2387, 0.3346, 0.7642], ["Cl", "4c", 0.237, 0.4896, 0.2375]], "relaxed_in": "r²SCAN+rVV10", "starting_structure": "a calculated one from the Open Quantum Materials Database"}, "ground_state": {"method": "r²SCAN+rVV10", "program": "dft", "energy_above_hull_meV_per_atom": 18, "magnetic_order": "none"}, "notes_on_the_results": {"notes": ["By Löwdin's projections in the DFT code, Ir's d orbitals hold 7.66 electrons, and dxy + dx²−y² − (dxz + dyz)/2 − dz² is +0.02, with z along the axis of Vzz. These counts move charge from anions to cations, so they compare only between sites with like neighbours, and to about 0.03 electron. A positive imbalance makes Vzz more positive, but uneven p orbitals, which aren't counted, often outweigh it.", "The gradient at Ir is less sure than the known error says."]}, "run_times": {"this_property": ["r²SCAN+rVV10 single point with electric field gradients (8 atoms, 6×6×6 k-mesh): 25 s on 4 vCPUs (Intel Xeon).", "r²SCAN+rVV10 single point (8 atoms, 6×6×6 k-mesh): 53 s on 4 vCPUs (Intel Xeon).", "Together these used 5.2 vCPU-minutes."]}}